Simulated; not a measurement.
{"formula": "TaMoO4", "space_group": "Cmmm", "property": "dielectric response", "method": {"name": "PBEsol+U (U = 4.38 eV on Mo) perturbation theory, at 0 K, in its magnetic order", "program": "dft", "known_error": "In our tests of PBEsol on magnetic insulators, nearly all with a U, the electronic permittivity was typically 17% above the measured one (17 crystals, whose mean errors ran from 5 to 40%), and the static one typically 15% off, mostly too high, and at worst by about 43% (19, many measured at room temperature), but no tested crystal had a moment on a 4d or 5d metal."}, "notes": ["The indices and the reflectance, at normal incidence, hold well below the gap and above the vibrations, and the polarisability is by Clausius and Mossotti's relation. A single permittivity is a mean over directions, and the single index and the reflectance follow from the mean electronic permittivity. The principal indices are listed lowest first, and the birefringence is their spread.", "Tensors have x along a and y in the plane of a and b, and a Born tensor is that of the atom at its site's listed position, with a row for each direction of the field. An element's sites are numbered in the structure's order.", "The listed frequencies are harmonic, at Γ and transverse, with each degenerate set given once, and a negative one is imaginary. Stability away from Γ wasn't calculated.", "The values leave out spin–orbit coupling.", "The remaining notes are on the crystal's structure and ground state.", "The gap in r²SCAN+U may be too narrow, but a U on Mo or W can also open a gap in a crystal that is really a metal.", "r²SCAN+U can choose the wrong magnetic order, or give one to a crystal that really has none."], "caution": "Some of these results are doubtful; see the notes after them.", "structure": {"cell": {"a": 6.749, "b": 6.831, "c": 3.122}, "sites": [["Ta", "2a", 0, 0, 0], ["Mo", "2c", 0.5, 0, 0.5], ["O", "4g", 0.2895, 0, 0], ["O", "4j", 0, 0.1863, 0.5]], "relaxed_in": "r²SCAN+U (U = 2.7 eV on Mo)", "starting_structure": "a calculated one from the Alexandria database"}, "values": {"static_permittivity": null, "electronic_permittivity": 6.1, "ionic_permittivity": null, "refractive_index": 2.47, "principal_refractive_indices": [2.239, 2.527, 2.625], "birefringence": 0.385, "reflectance_below_the_gap": 0.179, "electronic_polarisability_Å3_per_formula_unit": 10.7, "static_permittivity_tensor": null, "electronic_permittivity_tensor": [[6.89, 0, 0], [0, 5.01, 0], [0, 0, 6.38]], "born_charges_e": [{"site": "Ta", "mean": 7.29, "tensor": [[8.41, 0, 0], [0, 4.79, 0], [0, 0, 8.68]]}, {"site": "Mo", "mean": 3.79, "tensor": [[3.95, 0, 0], [0, 3.67, 0], [0, 0, 3.75]]}, {"site": "O1", "mean": -2.75, "tensor": [[-5.03, 0, 0], [0, -0.84, 0], [0, 0, -2.37]]}, {"site": "O2", "mean": -2.8, "tensor": [[-1.15, 0, 0], [0, -3.39, 0], [0, 0, -3.85]]}], "infrared_active_frequencies_cm-1": [-43, 239, 283, 284, 298, 301, 431, 449, 548], "permittivity_that_each_adds": null, "other_optical_frequencies_cm-1": [128, 379, 472, 488, 680, 795], "highest_polar_longitudinal_frequency_cm-1": 802}, "ground_state": {"method": "r²SCAN+U", "program": "dft", "energy_above_hull_meV_per_atom": 30, "magnetic_order": "antiferromagnetic"}, "notes_on_the_results": {"notes": ["Perturbation theory here doesn't take r²SCAN+U with spin, so the crystal was relaxed again in PBEsol+U, with a U of 4.38 eV on Mo. These results are for that crystal, and the structure that is given is the one from which it began. The new cell is 0.7% smaller, and its gap on the k-mesh is 1.11 eV.", "The static permittivity is too unsure to count as a result. A vibration at Γ is imaginary, at 43i cm⁻¹, so in PBEsol+U the crystal would distort, unless zero-point motion or heat holds it. The ions' response holds only at a minimum. Moving the atoms along the vibration at 43i cm⁻¹ would lower the space group to Cmm2. From the electrons and the real vibrations alone, the static permittivity would be 22.1 along a, 12.0 along b and 25.3 along c, with a mean of 19.8.", "The lowest optical vibration's kinetic energy is 46% Ta, 28% Mo and 26% O, and the highest one's 100% O.", "By site, the lowest vibration's kinetic energy is 46% Ta, 28% Mo and 19% O1.", "With so narrow a gap the electronic permittivity can be far off.", "The structure's symmetry forbids piezoelectricity.", "The remaining notes are on the crystal's structure and ground state.", "The crystal lies 30 meV per atom above another structure of this formula, one from our own calculations in space group P-42_1m.", "A U works against bonds between atoms of Mo or W, and favours moments in their place: in our tests with r²SCAN, it removed the pairs of MoO₂'s measured structure, and took the real La₂Mo₂O₇ from 9 to 67 meV per atom above the hull. Here such atoms have moments and lie near enough to bond, so those moments, the structure and any gap may be false, and the crystal may seem more stable than it is."]}, "run_times": {"this_property": ["PBEsol+U single point, 2 runs (12 atoms, spin-polarised): 9 s (72 k-points) and 17 s (256 k-points) on 4 vCPUs.", "PBEsol+U relaxation (12 atoms, 72 k-points, spin-polarised, 5 steps): 31 s on 4 vCPUs (AMD EPYC).", "PBEsol+U single point with band energies (12 atoms, 256 k-points, bands at 92 k-points, spin-polarised): 5 s on 16 vCPUs (AMD EPYC).", "PBEsol+U single point with band energies (12 atoms, 256 k-points, bands at 23 k-points, spin-polarised): 28 s on 4 vCPUs (AMD EPYC).", "PBEsol+U DFPT Γ-point phonons, permittivity and Born charges with their ground state (12 atoms, 150 k-points, 600-point k-mesh for the field's response in a reduced basis, spin-polarised): 3.5 min on 16 vCPUs (AMD EPYC).", "Together these used 63 vCPU-minutes."]}}